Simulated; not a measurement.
{"formula": "C9H10O3", "space_group": "P2_1", "property": "band gap under pressure", "method": {"name": "r²SCAN+rVV10, from cells of slightly less and more volume with the shape and atoms relaxed, at 0 K", "program": "dft", "known_error": "In our tests of r²SCAN on nine mostly stiff crystals without moments, the gap's dE/d ln V was on average 1.0 eV from the measured one and its dE/dP 7 meV per GPa, though a soft crystal's error per GPa can be many times that."}, "notes": ["Its molecules, chains or layers are only weakly bound to one another, so the modulus, and any slope per GPa, is rough.", "The remaining notes are on the crystal's structure and ground state.", "In a crystal of molecules, the gap in r²SCAN+rVV10 was typically 35 to 45% narrower than by G₀W₀ in our tests."], "values": {"gap_slope_with_pressure_meV_per_GPa": -132, "gap_slope_with_log_volume_eV": 1.59, "least_direct_gap_slope_with_log_volume_eV": 1.46, "hydrostatic_bulk_modulus_GPa": 12.1}, "structure": {"cell": {"a": 8.449, "b": 4.727, "c": 9.889, "beta": 91.33}, "sites": [["C", "2a", 0.0095, 0, 0.1671], ["C", "2a", 0.0282, 0.6862, 0.36], ["C", "2a", 0.053, 0.3942, 0.714], ["C", "2a", 0.1548, 0.8984, 0.1245], ["C", "2a", 0.1715, 0.5845, 0.315], ["C", "2a", 0.2362, 0.6902, 0.1969], ["C", "2a", 0.2805, 0.699, 0.7245], ["C", "2a", 0.3755, 0.5931, 0.8466], ["C", "2a", 0.3909, 0.8215, 0.6205], ["H", "2a", 0.0229, 0.107, 0.5478], ["H", "2a", 0.0506, 0.6609, 0.8925], ["H", "2a", 0.204, 0.9864, 0.0333], ["H", "2a", 0.2023, 0.8674, 0.7597], ["H", "2a", 0.2326, 0.4211, 0.3729], ["H", "2a", 0.3474, 0.6078, 0.1616], ["H", "2a", 0.3203, 0.9012, 0.5351], ["H", "2a", 0.4275, 0.2706, 0.9535], ["H", "2a", 0.459, 0.9943, 0.6654], ["H", "2a", 0.4714, 0.6588, 0.5845], ["O", "2a", 0.1921, 0.481, 0.6596], ["O", "2a", 0.3584, 0.3244, 0.8738], ["O", "2a", 0.4621, 0.7557, 0.9102]], "relaxed_in": "r²SCAN+rVV10", "starting_structure": "a measured one from the Crystallography Open Database"}, "ground_state": {"method": "r²SCAN+rVV10", "program": "dft", "energy_above_hull_meV_per_atom": 180, "band_gap_eV": 3.67, "magnetic_order": "none"}, "notes_on_the_results": {"notes": ["With 2% less and more volume (steps of 0.02 in ln V), and the shape and atoms relaxed, the pressure changes by +0.27 and −0.22 GPa, which is a bulk modulus of 12.1 GPa. Each 1% of volume changes a by 0.11%, b by 0.55% and c by 0.34%, and the angles too.", "The r²SCAN+rVV10 gap changes by −32 meV when squeezed and by +31 meV when stretched, so dE/d ln V is 1.59 eV and dE/dP is −131.6 meV per GPa.", "The least direct gap changes by −30 meV when squeezed and by +29 meV when stretched, so its dE/d ln V is 1.46 eV and its dE/dP is −121.1 meV per GPa.", "The remaining notes are on the crystal's structure and ground state.", "Its volume ends 5% smaller than in the measured structure from which it began. The calculation leaves out thermal and zero-point expansion."]}, "run_times": {"this_property": ["r²SCAN+rVV10 relaxation in a fixed cell, 7 runs (44 atoms, 96 k-points): from 32 s (1 step) to 2.2 min (10 steps) on 16 vCPUs (Intel Xeon), summing to 8.2 min.", "r²SCAN+rVV10 single point with band energies, 3 runs (44 atoms, bands at 57 k-points): from 18 s (24 k-points) to 33 s (32 k-points) on 16 vCPUs (Intel Xeon), summing to 69 s.", "Together these used 2.5 vCPU-hours."]}}